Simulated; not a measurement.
{"formula": "RbNa2I3", "space_group": "Immm", "property": "relaxed structure and formation energy", "method": {"name": "r²SCAN+rVV10", "program": "our DFT code"}, "notes": ["A learned potential took the relaxation's first steps, and DFT finished it. No distortion of lower symmetry was looked for, except any that an order of spins or orbitals brings, so the crystal may be unstable against one.", "The values with spin–orbit coupling rest on a further run, with no atom moved. All the others leave it out. In our tests on six compounds, our DFT code and VASP differed by 0.01 eV per atom on average in the coupling's effect on the formation energy.", "The hull is built from a list of measured and predicted phases of these elements, in the same method. Most of those were relaxed by a learned potential and then loosely by DFT, which in a few left the potential's cell as it was.", "A label such as I1 counts that element's sites, in the structure's order.", "The formation energy is relative to bcc Rb, bcc Na and solid I₂.", "Our list of phases has no other structure of this formula, so none was compared.", "The gap of a halide in r²SCAN+rVV10 is typically 25 to 35% too narrow, by our tests.", "With spin–orbit coupling a gap in r²SCAN+rVV10 is usually too narrow, so it needn't be nearer the real one than the gap without."], "structure": {"cell": {"a": 4.638, "b": 6.285, "c": 16.276}, "sites": [["Rb", "2a", 0, 0, 0], ["Na", "4i", 0, 0, 0.3116], ["I", "2c", 0.5, 0.5, 0], ["I", "4j", 0.5, 0, 0.1844]], "relaxed_in": "r²SCAN+rVV10", "before_relaxation": {"source": "a calculated one, made by putting other elements into a structure from the Materials Project or the Crystallography Open Database and relaxing it with the learned potential PET-OMat", "space_group": "Immm", "cell": {"a": 4.844, "b": 6.456, "c": 16.373}, "sites": [["Rb", "2a", 0, 0, 0], ["Na", "4i", 0, 0, 0.3103], ["I", "2c", 0.5, 0.5, 0], ["I", "4j", 0.5, 0, 0.1866]]}}, "values": {"formation_energy_eV_per_atom": -1.509, "energy_above_hull_meV_per_atom": 43, "cohesive_energy_eV_per_atom": 2.75, "band_gap_eV": 3.97, "gap_is_direct": true, "least_direct_gap_eV": 3.97, "density_g_per_cm3": 3.59, "volume_Å3_per_atom": 39.53, "magnetic_order": "none", "formation_energy_with_spin_orbit_eV_per_atom": -1.494, "band_gap_with_spin_orbit_eV": 3.81, "least_direct_gap_with_spin_orbit_eV": 3.81, "dimensions_of_bonding": 3, "is_polar": false, "nearest_neighbours_Å": {"Na–I": 3.07, "Rb–I": 3.79}, "neighbours": {"Rb": "8 I (4 at 3.79 and 4 at 3.91 Å) [RbI₈ cube]", "Na": "5 I (1 at 3.07, 2 at 3.11 and 2 at 3.14 Å) [distorted NaI₅ trigonal bipyramid]", "I1": "2 Na at 3.07 Å (180° apart) and 4 Rb at 3.91 Å", "I2": "4 Na (2 at 3.11 and 2 at 3.14 Å) and 2 Rb at 3.79 Å"}, "lowest_mixture_of_other_formulas": [{"formula": "NaI", "space_group": "Fm-3m", "share_of_atoms": 0.667, "formation_energy_eV_per_atom": -1.472, "structure_is_from": "the Materials Project"}, {"formula": "RbI", "space_group": "Fm-3m", "share_of_atoms": 0.333, "formation_energy_eV_per_atom": -1.71, "structure_is_from": "the Materials Project"}], "energy_above_that_mixture_meV_per_atom": 43}, "notes_on_the_results": {"notes": ["Through its 5 I, Na shares edges with 4 Na, and corners with 5 Na (Na–I–Na 96 to 180°). That count leaves out Rb.", "No moments survive from a start with parallel spins.", "The band gap is direct, at Γ."], "on_the_method": {"known_error": "On compounds with a large volume per atom in our tests, it missed measured formation enthalpies by 0.06 eV per atom and volumes by 1.7% on average. Its competing phases and elements may have used any of our builds. Put on one zero, their energies agreed within 0.13 meV per atom in nine of ten, but about one magnetic run in fifty ended in another state."}}, "run_times": {"relaxation_and_ground_state": ["The learned potential PET-MAD, first guess at the structure, which DFT may not use (6 atoms): 11 s on 4 vCPUs (AMD EPYC).", "Our DFT code, r²SCAN+rVV10 single point, 2 runs (6 atoms): 9 s (36 k-points) and 21 s (48 k-points, spin-polarised) on 4 vCPUs (Intel Xeon).", "Our DFT code, r²SCAN+rVV10 relaxation (6 atoms, 48 k-points, 5 steps): 23 s on 4 vCPUs (Intel Xeon).", "Our DFT code, r²SCAN+rVV10 relaxation (6 atoms, 200 k-points, 2 steps): 6 s on 16 vCPUs (Intel Xeon).", "Our DFT code, r²SCAN+rVV10 single point with band energies, 2 runs (6 atoms, 48 k-points): 11 s (bands at 4 k-points) and 20 s (bands at 62 k-points) on 4 vCPUs (Intel Xeon).", "Our DFT code, r²SCAN+rVV10+SOC single point with band energies (6 atoms, 36 k-points, bands at 8 k-points): 21 s on 4 vCPUs (Intel Xeon).", "Our DFT code, r²SCAN+rVV10+SOC single point with band energies (6 atoms, 36 k-points, with a search for the band edges over many further k-points): 22 s on 16 vCPUs (AMD EPYC).", "Together these used 15 vCPU-minutes."]}}